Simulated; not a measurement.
{"material": "amorphous SiO₂/largely crystalline HfO₂ with an oxide layer of 75% Ga and 25% Y", "family": "dipole layers between amorphous silica and largely crystalline hafnia", "design": {"dopant": "Ga", "codopant": "Y", "share": 25}, "added_cations_1e14_per_cm2": {"Ga": 5.44, "Y": 1.81}, "method": "Learned potentials made this structure. NEP89 quenched the two films, and PET-MAD relaxed them, and then, with every mass set to 25 u, melted the middle of the stack at 5000 K, held it at 3200 K for 4.5 ps, cooled it to 1400 K in 9 ps and then to 100 K, and relaxed it. r²SCAN at 500 eV (PAW, Γ point, dipole correction) then relaxed it for up to 12 steps, towards 0.12 eV/Å. Atoms tagged 0 stayed where the potentials put them, and those tagged 2 moved as one body. The undoped stacks' and crystalline oxides' values were calculated beforehand in the DFT code, with the same PAW files. A threshold shift is the vacuum step of a blank, which is the same stack with a layer of HfO₂, less this stack's.", "check_against_measurements": "This method missed its check: for six elements, differences between mean shifts were 0.32 V off, where 0.25 was allowed and predicting no change gives 0.44. That supports a large change's direction, and not its size. The other quantities are unchecked. No measured shift was compared for Ga. Measured with Y alone, in other stacks: −0.14 V for 0.1 nm of its oxide, and −0.22 V for 0.7 nm (Zheng et al., IEEE Transactions on Electron Devices, 2022).", "limits": "There is no silicon channel, gate metal or fixed charge, and the layer was put at the interface by hand. The potentials have no explicit long-range electrostatics. PET-MAD's energies favour large dipoles more than r²SCAN's do, so it probably exaggerates differences between layers. The slab's free faces can set its gap. The melt's height is fixed by an assumed volume for each oxide, which the added thickness mostly repeats.", "note": "This is one small glass. Its step scatters from glass to glass by 0.6 to 1.2 V, depending on the layer, so only the mean of many is a prediction. A state's shares are as the DFT code divides it among the atoms, and another division would give other shares.", "zero_of_the_shifts": "The blank only adds HfO₂ to HfO₂, which should shift nothing, yet its vacuum step lies 0.26 ± 0.05 V from that of the stack with no layer, for an unknown cause. So the zero of these shifts is unsure by about that much, and those from the blank were mostly more negative than the measured ones. This layer's mean shift is negative from the blank and positive from the stack with no layer, so the calculation doesn't show which way it moves a threshold.", "threshold_shift_of_all_cells_V": {"mean": -0.03, "standard_error": 0.063, "cells": 128, "mean_from_the_stack_with_no_layer": 0.234}, "r2SCAN": {"vacuum_step_hafnia_less_silica_eV": -1.66, "slab_gap_eV": 4.275, "highest_filled_state_shares": {"O": 0.94, "Si": 0.0, "Hf": 0.05, "Ga": 0.01, "Y": 0.0}, "lowest_empty_state_shares": {"O": 0.54, "Si": 0.01, "Hf": 0.33, "Ga": 0.08, "Y": 0.03}, "threshold_shift_V": 0.57, "largest_force_left_eV_per_angstrom": 0.08, "dopants": {"Ga": {"effective_coordination_number": 4.07, "oxygen_bond_angstrom": 1.852, "share_of_its_oxygens_on_Si": 0.27, "share_of_its_oxygens_on_Hf": 0.68}, "Y": {"effective_coordination_number": 4.66, "oxygen_bond_angstrom": 2.242, "share_of_its_oxygens_on_Si": 0.0, "share_of_its_oxygens_on_Hf": 0.8}}, "Si_O_Si_bridges": 44, "oxygens_on_one_Si": 8, "O_O_bonds": 0}, "structure_from_the_learned_potentials": {"cell_angstrom": [10.5, 10.5, 29.0], "elements": "O O O Si O O Si Si O O O O O O Si O O Si Si O O O Si O O Si Si Si Si O O O Si Si O O O O O O O O O Si O Si O O O O O O Si Si Si O Si O Si O Si O O Si O Si Si O O O O O O O Hf Hf O O O Hf O O O Hf O Hf Hf O O O O Hf O Hf O O Hf O Hf O Hf O O Hf O Hf O O O O O O Hf O O O O Hf Hf Hf O O O O O Hf O Hf O O O Hf Hf Hf O O Hf O Hf O O O O O O Ga O O Ga Y O Ga O O O Y Ga Ga O Ga O O O O", "tags": "01010100010011000111100111110000001010000111001100110011100000001111001121211112211112222111111121111222212212222111221122211112121121122122112111111111111111111111", "positions_angstrom": [[1.491, 1.993, 8.864], [2.234, 4.105, 10.32], [9.067, 2.102, 5.358], [6.598, 8.958, 10.6], [9.126, 8.83, 7.516], [2.518, 5.631, 12.4], [10.117, 4.784, 8.24], [3.852, 3.66, 6.527], [1.049, 8.034, 7.583], [5.181, 8.711, 9.94], [8.272, 7.332, 5.516], [5.706, 0.946, 8.085], [7.302, 2.07, 9.892], [0.342, 10.148, 9.076], [5.2, 6.271, 7.142], [8.322, 10.027, 5.321], [3.523, 3.583, 8.087], [0.652, 0.997, 9.889], [1.968, 4.221, 11.908], [0.386, 4.147, 12.226], [7.568, 7.65, 10.658], [2.605, 4.09, 5.615], [10.39, 8.672, 8.518], [1.614, 0.784, 11.209], [9.436, 6.3, 11.914], [8.393, 2.267, 11.069], [7.662, 1.838, 14.061], [9.697, 4.813, 11.358], [1.323, 4.971, 5.99], [8.034, 4.657, 5.712], [4.728, 7.453, 6.136], [4.507, 6.543, 8.589], [7.152, 0.854, 8.836], [3.943, 8.838, 6.432], [2.969, 7.474, 10.436], [4.949, 4.838, 6.438], [10.124, 4.845, 9.811], [9.481, 3.463, 7.536], [6.614, 1.457, 5.64], [8.233, 0.871, 7.617], [0.058, 4.29, 5.25], [7.396, 9.998, 9.642], [10.236, 5.149, 16.481], [3.988, 7.913, 9.254], [1.112, 4.947, 7.618], [1.286, 8.006, 5.97], [9.802, 1.701, 10.481], [3.702, 2.036, 10.348], [4.82, 10.1, 6.005], [6.773, 6.34, 7.403], [8.418, 3.849, 11.446], [10.08, 7.833, 9.867], [9.26, 3.594, 5.919], [5.319, 1.043, 6.495], [2.76, 2.93, 9.33], [7.37, 5.662, 16.397], [2.984, 1.519, 11.723], [9.29, 6.03, 7.601], [9.034, 8.709, 5.891], [0.013, 8.662, 5.242], [8.076, 6.075, 6.519], [2.578, 8.879, 5.582], [1.52, 6.485, 5.493], [8.101, 0.973, 5.994], [6.365, 9.568, 12.06], [3.243, 7.042, 12.006], [9.114, 7.727, 11.171], [2.59, 8.178, 12.943], [3.565, 8.89, 8.011], [4.25, 2.17, 6.099], [3.853, 0.654, 12.736], [7.957, 1.588, 12.474], [6.906, 5.354, 23.052], [2.511, 5.369, 17.544], [4.194, 5.591, 23.152], [2.183, 8.784, 18.942], [9.447, 8.87, 18.768], [9.22, 6.126, 18.694], [4.925, 8.88, 14.513], [4.31, 1.688, 23.191], [8.218, 0.24, 23.194], [3.853, 9.942, 18.62], [7.198, 3.866, 19.801], [0.8, 1.551, 18.458], [2.379, 8.051, 16.926], [6.975, 7.282, 22.365], [1.412, 3.547, 21.582], [5.272, 7.304, 23.584], [10.492, 3.472, 23.171], [8.932, 2.445, 14.847], [5.35, 8.325, 17.222], [4.007, 6.797, 17.05], [0.877, 10.212, 17.402], [9.161, 9.856, 17.186], [8.19, 1.416, 20.768], [1.411, 0.022, 19.678], [9.568, 9.062, 22.987], [6.876, 7.26, 19.292], [7.331, 5.388, 18.431], [7.516, 3.37, 17.308], [9.593, 3.264, 16.55], [8.034, 8.04, 23.758], [8.321, 6.164, 21.22], [9.184, 5.091, 22.745], [5.701, 1.938, 21.758], [3.689, 3.848, 18.326], [2.724, 2.098, 22.109], [4.904, 5.378, 21.337], [5.263, 2.398, 18.728], [2.34, 5.004, 22.588], [2.989, 10.48, 23.351], [8.493, 8.995, 21.276], [6.396, 3.86, 21.603], [7.172, 0.413, 17.301], [3.235, 9.266, 21.014], [2.239, 4.051, 19.745], [10.267, 6.751, 23.231], [4.183, 8.918, 22.821], [0.654, 5.342, 18.57], [7.338, 1.772, 18.871], [4.641, 3.639, 23.666], [5.502, 10.499, 23.311], [8.029, 3.278, 22.65], [7.407, 0.205, 14.47], [3.817, 7.399, 19.048], [5.353, 8.692, 19.324], [4.961, 6.006, 15.274], [9.395, 1.783, 22.528], [10.458, 3.487, 18.537], [0.216, 0.334, 23.138], [4.135, 3.481, 16.267], [5.95, 4.213, 15.871], [6.838, 0.098, 21.685], [6.131, 9.76, 15.985], [9.302, 1.353, 17.98], [2.887, 7.332, 23.047], [1.697, 0.202, 21.618], [1.235, 7.096, 19.738], [1.304, 6.809, 21.84], [5.809, 8.752, 21.418], [0.364, 1.861, 20.955], [0.122, 5.122, 21.128], [0.846, 8.778, 21.954], [5.242, 5.199, 17.913], [6.324, 0.031, 19.655], [3.484, 9.594, 13.584], [7.371, 7.588, 13.959], [4.618, 0.68, 16.165], [1.388, 9.232, 15.885], [8.878, 6.938, 15.491], [0.81, 2.235, 16.338], [7.741, 9.304, 13.187], [2.606, 2.883, 12.662], [6.445, 2.872, 14.457], [2.268, 10.341, 14.79], [2.777, 1.907, 15.412], [4.371, 1.004, 17.952], [5.556, 7.203, 13.921], [7.802, 8.608, 16.394], [8.7, 7.614, 19.847], [4.816, 6.83, 12.329], [2.762, 2.01, 17.925], [10.186, 8.693, 15.657], [9.272, 8.913, 12.266]]}, "structure_after_r2SCAN": {"cell_angstrom": [10.5, 10.5, 29.0], "elements": "O O O Si O O Si Si O O O O O O Si O O Si Si O O O Si O O Si Si Si Si O O O Si Si O O O O O O O O O Si O Si O O O O O O Si Si Si O Si O Si O Si O O Si O Si Si O O O O O O O Hf Hf O O O Hf O O O Hf O Hf Hf O O O O Hf O Hf O O Hf O Hf O Hf O O Hf O Hf O O O O O O Hf O O O O Hf Hf Hf O O O O O Hf O Hf O O O Hf Hf Hf O O Hf O Hf O O O O O O Ga O O Ga Y O Ga O O O Y Ga Ga O Ga O O O O", "tags": "01010100010011000111100111110000001010000111001100110011100000001111001121211112211112222111111121111222212212222111221122211112121121122122112111111111111111111111", "positions_angstrom": [[1.491, 1.993, 8.864], [2.25, 4.099, 10.314], [9.067, 2.102, 5.358], [6.614, 8.933, 10.574], [9.126, 8.83, 7.516], [2.589, 5.612, 12.4], [10.117, 4.784, 8.24], [3.852, 3.66, 6.527], [1.049, 8.034, 7.583], [5.192, 8.709, 9.92], [8.272, 7.332, 5.516], [5.706, 0.946, 8.085], [7.325, 2.085, 9.872], [0.342, 10.135, 9.096], [5.2, 6.271, 7.142], [8.322, 10.027, 5.321], [3.523, 3.583, 8.087], [0.672, 0.992, 9.886], [2.016, 4.214, 11.902], [0.433, 4.168, 12.238], [7.592, 7.63, 10.609], [2.605, 4.09, 5.615], [10.39, 8.672, 8.518], [1.645, 0.781, 11.197], [9.457, 6.286, 11.892], [8.426, 2.258, 11.04], [7.79, 1.752, 13.994], [9.727, 4.794, 11.361], [1.323, 4.971, 5.99], [8.034, 4.657, 5.712], [4.728, 7.453, 6.136], [4.507, 6.543, 8.589], [7.152, 0.854, 8.836], [3.943, 8.838, 6.432], [2.971, 7.473, 10.426], [4.949, 4.838, 6.438], [10.128, 4.806, 9.811], [9.481, 3.463, 7.536], [6.614, 1.457, 5.64], [8.233, 0.871, 7.617], [0.058, 4.29, 5.25], [7.403, 10.001, 9.642], [10.416, 5.095, 16.356], [3.991, 7.913, 9.246], [1.112, 4.947, 7.618], [1.286, 8.006, 5.97], [9.838, 1.724, 10.451], [3.726, 2.03, 10.31], [4.82, 10.1, 6.005], [6.773, 6.34, 7.403], [8.456, 3.823, 11.486], [10.107, 7.776, 9.825], [9.26, 3.594, 5.919], [5.319, 1.043, 6.495], [2.764, 2.924, 9.319], [7.556, 5.588, 16.264], [3.026, 1.506, 11.686], [9.29, 6.03, 7.601], [9.034, 8.709, 5.891], [0.013, 8.662, 5.242], [8.076, 6.075, 6.519], [2.578, 8.879, 5.582], [1.52, 6.485, 5.493], [8.101, 0.973, 5.994], [6.391, 9.512, 12.047], [3.308, 7.019, 11.973], [9.138, 7.699, 11.12], [2.698, 8.146, 12.949], [3.565, 8.89, 8.011], [4.25, 2.17, 6.099], [3.937, 0.644, 12.661], [8.024, 1.499, 12.403], [7.066, 5.277, 22.903], [2.678, 5.306, 17.398], [4.354, 5.514, 23.003], [2.324, 8.717, 18.773], [9.603, 8.826, 18.624], [9.378, 6.088, 18.535], [5.056, 8.805, 14.438], [4.47, 1.611, 23.042], [8.378, 0.162, 23.045], [3.991, 9.868, 18.458], [7.374, 3.802, 19.666], [0.965, 1.493, 18.33], [2.52, 7.98, 16.776], [7.135, 7.204, 22.216], [1.572, 3.47, 21.433], [5.432, 7.227, 23.436], [10.651, 3.394, 23.022], [9.085, 2.325, 14.749], [5.529, 8.242, 17.12], [4.164, 6.742, 16.906], [1.023, 10.165, 17.249], [9.319, 9.808, 17.037], [8.351, 1.339, 20.616], [1.585, -0.044, 19.528], [9.728, 8.984, 22.838], [7.027, 7.199, 19.164], [7.497, 5.326, 18.298], [7.679, 3.317, 17.182], [9.768, 3.204, 16.425], [8.194, 7.962, 23.609], [8.481, 6.087, 21.072], [9.344, 5.014, 22.596], [5.861, 1.861, 21.609], [3.845, 3.797, 18.192], [2.884, 2.021, 21.96], [5.064, 5.301, 21.188], [5.43, 2.356, 18.593], [2.5, 4.927, 22.44], [3.148, 10.403, 23.202], [8.653, 8.918, 21.127], [6.556, 3.783, 21.454], [7.338, 0.348, 17.18], [3.408, 9.185, 20.863], [2.385, 3.972, 19.602], [10.427, 6.674, 23.082], [4.343, 8.841, 22.672], [0.809, 5.283, 18.404], [7.499, 1.711, 18.731], [4.801, 3.561, 23.517], [5.662, 10.422, 23.162], [8.189, 3.201, 22.501], [7.535, 0.135, 14.405], [3.96, 7.33, 18.895], [5.482, 8.62, 19.21], [5.13, 5.938, 15.139], [9.555, 1.706, 22.379], [10.609, 3.433, 18.402], [0.376, 0.256, 22.99], [4.299, 3.426, 16.151], [6.115, 4.151, 15.77], [6.998, 0.021, 21.536], [6.266, 9.689, 15.898], [9.471, 1.311, 17.826], [3.047, 7.254, 22.898], [1.857, 0.125, 21.469], [1.395, 7.018, 19.584], [1.463, 6.732, 21.691], [5.968, 8.675, 21.269], [0.52, 1.784, 20.811], [0.278, 5.043, 20.989], [1.005, 8.7, 21.805], [5.412, 5.143, 17.771], [6.438, -0.023, 19.514], [3.643, 9.567, 13.516], [7.492, 7.528, 13.835], [4.79, 0.628, 16.061], [1.532, 9.172, 15.739], [9.029, 6.894, 15.348], [0.991, 2.208, 16.204], [7.822, 9.268, 13.112], [2.656, 2.865, 12.632], [6.585, 2.788, 14.374], [2.435, 10.316, 14.709], [2.947, 1.872, 15.286], [4.531, 0.948, 17.847], [5.687, 7.143, 13.79], [7.962, 8.546, 16.268], [8.857, 7.554, 19.69], [4.894, 6.814, 12.208], [2.923, 1.948, 17.806], [10.326, 8.666, 15.485], [9.331, 8.922, 12.158]]}, "run_times": ["melt and quench of 2 cells with the learned potential PET-MAD, 64 runs (164 atoms): 2,656 to 9,174 s each on 4 vCPUs (AMD EPYC, Intel Xeon).", "r²SCAN relaxation, 128 runs (164 atoms): 116 to 869 s each on 16 vCPUs (AMD EPYC, Intel Xeon).", "HSE06 single point, 4 runs (164 atoms): 796 to 1,583 s each on 16 vCPUs (Intel Xeon)."]}